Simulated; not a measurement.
{"formula": "Ag8GeS6", "space_group": "Pna2_1", "property": "relaxed structure and ground state", "method": {"name": "vdW-DF-cx", "program": "VASP 6.6.1", "in_general": "The crystal is relaxed with density functional theory in VASP, a plane-wave PAW code, using vdW-DF-cx, a nonlocal van der Waals functional, with spin. DFT starts from a learned potential's guess (PET-MAD or PET-OMat) where that lies near the starting structure, and from the starting structure too where the guess goes far. A few collinear magnetic orders are tried wherever a moment survives, and the relaxation keeps the starting symmetry unless such an order lowers it. All this is at 0 K, for perfectly ordered crystals, without zero-point energy, spin–orbit coupling or a Hubbard U. VASP gives the energies, forces and stresses, and our own optimiser moves the atoms and the cell, with the stress corrected for the finite cutoff."}, "values": {"volume_Å3_per_atom": 19.29, "density_g_per_cm3": 6.47, "formation_energy_eV_per_atom": -0.139, "band_gap_eV": 0.53, "least_direct_gap_eV": 0.53, "magnetic_order": "none"}, "structure": {"cell": {"a": 14.98, "b": 7.369, "c": 10.487}, "sites": [["Ag", "4a", 0.0132, 0.0198, 0], ["Ag", "4a", 0.0584, 0.234, 0.2239], ["Ag", "4a", 0.0695, 0.5896, 0.8957], ["Ag", "4a", 0.0925, 0.6086, 0.5868], ["Ag", "4a", 0.1362, 0.2788, 0.7573], ["Ag", "4a", 0.2186, 0.0166, 0.9683], ["Ag", "4a", 0.2316, 0.8823, 0.5649], ["Ag", "4a", 0.2424, 0.6448, 0.7822], ["Ge", "4a", 0.1229, 0.73, 0.2345], ["S", "4a", 0.0012, 0.7239, 0.1121], ["S", "4a", 0.1158, 0.8496, 0.7511], ["S", "4a", 0.1148, 0.2851, -0.0075], ["S", "4a", 0.1233, 0.4911, 0.3652], ["S", "4a", 0.1287, 0.9755, 0.3609], ["S", "4a", 0.2406, 0.7328, 0.1049]], "relaxed_in": "vdW-DF-cx", "starting_structure": "a measured one from the Crystallography Open Database", "before_relaxation": {"space_group": "Pna2_1", "cell": {"a": 15.149, "b": 7.476, "c": 10.589}, "sites": [["Ag", "4a", 0.0169, 0.0104, 0], ["Ag", "4a", 0.0622, 0.2257, 0.2348], ["Ag", "4a", 0.0677, 0.5617, 0.9165], ["Ag", "4a", 0.0813, 0.5908, 0.5939], ["Ag", "4a", 0.127, 0.2231, 0.7741], ["Ag", "4a", 0.2237, 0, 0.9797], ["Ag", "4a", 0.2273, 0.8842, 0.5822], ["Ag", "4a", 0.2412, 0.6277, 0.8034], ["Ge", "4a", 0.1243, 0.7285, 0.2495], ["S", "4a", 0.0046, 0.73, 0.1295], ["S", "4a", 0.1136, 0.8131, 0.763], ["S", "4a", 0.1224, 0.2668, 0.009], ["S", "4a", 0.1225, 0.49, 0.3725], ["S", "4a", 0.1274, 0.9684, 0.3741], ["S", "4a", 0.2418, 0.7335, 0.1275]]}}, "measured": ["Measured at an unlisted temperature: a = 15.149 Å, b = 7.476 Å and c = 10.589 Å (Eulenberger, Monatshefte für Chemie - Chemical Monthly, 1977; COD 9009692). The relaxed volume is 3.5% smaller. In the measured cell, the relaxed fractional coordinates put the farthest atom 0.44 Å from its measured place. One Ag atom's 3 nearest Ag in the measured crystal lie at a mean of 3.10 Å, and in the relaxed one the same atoms lie at a mean of 2.92 Å. Either the calculation or the measurement may be at fault, since published coordinates are often much less sure than the cell."], "notes_on_the_results": {"notes": ["Relaxed Ag₈GeS₆: space group Pna2_1, 60 atoms in the primitive cell, 19.29 Å³ per atom, 6.47 g/cm³", "Neighbours: Ag1 has 4 S (2 at 2.48, 1 at 2.58 and 1 at 3.28 Å) and 3 Ag (1 at 2.91, 1 at 3.10 and 1 at 3.29 Å) [AgS₄, with angles of 87 to 139°; 1 more S at 3.40 Å]. Ag2 has 4 S at 2.59 to 2.70 Å and 4 Ag at 2.91 to 3.12 Å. Ag3 has 4 S at 2.54 to 2.97 Å and 3 Ag (1 at 2.88, 1 at 2.89 and 1 at 2.93 Å) [AgS₄, with angles of 78 to 146°; 1 more S at 3.53 Å]. Ag4 has 4 S (2 at 2.50 to 2.52, 1 at 2.84 and 1 at 3.35 Å, the nearest two 149° apart) and 7 Ag at 2.91 to 3.29 Å [2 more S at 3.64 to 3.74 Å]. Ag5 and Ag6 have 4 S (3 at 2.46 to 2.61 and 1 at 3.01 to 3.18 Å) and 4 Ag at 2.89 to 3.19 Å. Ag7 has 4 S at 2.53 to 2.72 Å and 3 Ag (1 at 2.88, 1 at 2.91 and 1 at 2.97 Å) [AgS₄, with angles of 88 to 143°]. Ag8 has 4 S (2 at 2.44 to 2.45 and 2 at 3.36 to 3.45 Å, the nearest two 167° apart) and 5 Ag at 2.88 to 3.14 Å [1 more S at 3.57 Å]. Ge has 4 S (3 at 2.23 and 1 at 2.24 Å) [GeS₄ tetrahedron, angles 106 to 113°]. S1 and S5 have 1 Ge at 2.23 to 2.24 Å and 4 Ag at 2.44 to 2.84 Å. S2 has 8 Ag at 2.45 to 3.28 Å. S3 has 7 Ag (6 at 2.48 to 2.60 and 1 at 3.35 Å). S4 has 1 Ge at 2.23 Å and 5 Ag (3 at 2.52 to 2.61, 1 at 2.97 and 1 at 3.36 Å). S6 has 1 Ge at 2.23 Å and 3 Ag (1 at 2.46, 1 at 2.56 and 1 at 2.65 Å). The shortest Ag–Ge distance is 3.63 Å.", "DFT ends in this structure both from the starting structure and from a learned potential's guess.", "Formation energy: −0.139 eV per atom, from fcc Ag (space group Fm-3m), Ge (space group Fd-3m) and orthorhombic S₈ (space group Fddd).", "Magnetism: no moments survive from a start with parallel spins.", "Band gap (vdW-DF-cx): 0.53 eV, direct, at Γ."]}, "run_times": {"this_calculation": ["The learned potential PET-MAD, first guess at the structure, which DFT may not use (60 atoms): 21 s on 4 vCPUs (AMD EPYC).", "VASP, vdW-DF-cx single point, 5 runs (60 atoms): from 14 min (4 k-points, spin-polarised, light settings) to 35 min (32 k-points) on 32 vCPUs, summing to 2.0 h.", "The learned potential PET-OMat, finite-difference Hessian to precondition DFT's relaxation, 2 runs (60 atoms): 23 to 24 s each on 4 vCPUs (AMD EPYC).", "VASP, vdW-DF-cx relaxation, 2 runs (60 atoms): 82 min (12 k-points, 6 steps) and 95 min (4 k-points, 10 steps) on 32 vCPUs.", "VASP, vdW-DF-cx single point with band energies (60 atoms, 16 k-points, bands at 62 k-points): 87 min on 32 vCPUs (AMD EPYC).", "Together these used 205 vCPU-hours."]}}